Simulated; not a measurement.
{"formula": "Ca2TeF2", "space_group": "I4/mmm", "property": "spin–orbit splittings at the band edges", "method": {"name": "r²SCAN with spin–orbit coupling", "program": "dft", "known_error": "In our tests on 11 semiconductors with no atom heavier than tellurium, r²SCAN's split-off energies were typically 5% under the measured ones (in Carrier and Wei, arXiv:cond-mat/0403409), while its gaps are usually too narrow, and its spin splittings have had only one test against measurement (Sakano et al., arXiv:1205.3005)."}, "notes": ["The bands, and so the gap, were made self-consistent with spin–orbit coupling, with no atom moved.", "The crystal has an inversion, which with time reversal keeps every level twofold, so no band's spins are split.", "Coordinates of k are in the reciprocal axes of the conventional cell.", "The remaining notes are on the crystal's structure and ground state.", "The gap in r²SCAN is typically 20 to 30% too narrow, by our tests."], "values": {"r²SCAN_gap_without_the_coupling_eV": 2.03, "r²SCAN_gap_with_the_coupling_eV": 2.01, "valence_top_at": "zone-boundary point k = (0.5, 0, 0.5)", "conduction_bottom_at": "zone-boundary point k = (0.5, 0.5, 0)", "valence_spin_splitting_meV": 0, "valence_spin_splitting_coefficient_α_eV_Å": 0, "conduction_spin_splitting_meV": 0, "conduction_spin_splitting_coefficient_α_eV_Å": 0}, "structure": {"cell": {"a": 3.957, "c": 12.455}, "sites": [["Ca", "4e", 0, 0, 0.351], ["Te", "2a", 0, 0, 0], ["F", "4d", 0, 0.5, 0.25]], "relaxed_in": "r²SCAN", "starting_structure": "a calculated one from the Alexandria database"}, "ground_state": {"method": "r²SCAN", "program": "dft", "energy_above_hull_meV_per_atom": 42, "magnetic_order": "none"}, "notes_on_the_results": {"notes": ["Without the coupling, neither edge is a threefold level that lies clear of the other bands, so no split-off energy is given."]}, "run_times": {"this_property": ["r²SCAN+SOC single point with band energies (5 atoms, 100 k-points, with a search for the band edges over many further k-points): 6 s on 16 vCPUs (AMD EPYC)."]}}